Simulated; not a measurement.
{"step": "HCO* → CH* + O*", "face": "CsCl-type RuSi(110)", "about": "Part of a network of reactions for the thermal atomic layer deposition of RuSi on itself. The slab was cut from the crystal at rev-vdW-DF2's lattice (a = 2.931 Å), and is 6.3 Å thick, with its lowest 50% of atoms held and Ru and Si outermost. In rev-vdW-DF2 it had the lowest surface energy of 8 endings of 5 low-index faces that aren't polar, each in its smallest cell, at chemical potentials midway between those of the film's equilibria with its two neighbouring solids. In rev-vdW-DF2's tests of this slab with Cl, CO and an adatom, a finer k-mesh than the energies' moved an energy of adsorption by up to 0.03 eV (1.5%), a wider cell (where the site was the same) by 0.02 eV (1.1%), and more held layers by 0.04 eV (2.2%), where the percentages are of those energies' mean size. The film is taken to be this form of the crystal, though it may grow in another, or be amorphous.", "method": "Plane-wave PAW DFT in our DFT code. rev-vdW-DF2 made the structures and vibrations, from starts that learned potentials proposed, and r²SCAN+rVV10, optB88-vdW and RPBE are single points on those structures. optB88-vdW is close kin to rev-vdW-DF2, so their agreement shows little, and RPBE has no dispersion, so it binds large fragments too weakly. A star marks what is adsorbed. Each fragment is alone in its cell on a clean face, where a film that grows is crowded and rough. Energies are electronic, with no zero-point energy unless they say so. The slab is Ru32Si32, with its lowest 32 atoms held, in a cell of 0.97 nm² by 22.5 Å, with a dipole correction. Its k-mesh is 2×2 shifted for structures and 3×3 for energies, which are extrapolated from a Gaussian smearing of 0.2 eV. Each energy had a search for lower electronic states. rev-vdW-DF2's also tested for a magnet, and the other methods have spin only where it found one. Wavenumbers are with the slab held still, so by the reduced mass the stretch of a bond to one of its atoms is too low, by up to about half where that atom is much the lighter. Reactants and products are each at their lowest found, and apart, from runs that aren't among those timed here. Atoms count as bonded within 1.22 times the sum of their covalent radii plus 0.1 Å, and hollows of different stacking aren't told apart.", "search": "The learned potential PET-MAD began 18 scans and 40 guesses with the bonds half made, and refined the lowest, which it also tried at 24 other places. Another learned potential climbed from 32 copies of the lowest tops. DFT tried 2 of the lowest paths, and a lower one may exist. Moves between sites and conformers are taken to be faster than the step. One calculator jumped between all these structures, which is the likely cause of any warning on its trajectory's energy.", "known_errors": ["Against 15 barriers of small molecules on Ru, Rh, Ir and NiAl, derived from measurements (three are those of functionals that match molecular beams, one of them RPBE), the mean absolute error was 0.41 eV (46% of the mean size) in rev-vdW-DF2, 0.50 (55%) in r²SCAN+rVV10, 0.35 (39%) in optB88-vdW and 0.16 (18%) in RPBE. On average rev-vdW-DF2 put the 7 from the gas 0.56 eV (77%) too low, the 5 splittings on the surface 0.29 eV (31%) too low and the 3 recombinations 0.28 eV (22%) too high. In rev-vdW-DF2, 29 differences between them of over 0.2 eV (0.87 on average) were 58% off, and 86% had the right sign. So rev-vdW-DF2 missed our pass mark (0.2 eV and 25%, with differences under 50% off and 85% right in sign). RPBE met it. Trends between faces are barely tested. No measured case had a halogen, a precursor or a large ligand, or was on Mo or a silicide.", "A random 162 steps were searched again on PET-MAD alone, about three times as hard and from another seed. In rev-vdW-DF2 its top was over 0.1 eV lower (about 14% of a typical barrier) in 24, and that much higher in 11. Only 10 of the lower ones were converged saddles that lead to the products, and those were at most 0.5 eV lower.", "As a test of the program alone, VASP made r²SCAN+rVV10 single points on the same structures for 1099 steps of smaller fragments without spin. Its barriers differed from our DFT code's by a mean 0.004 eV (0.6% of their mean size), and by at most 0.03."], "outcome": "The top is a saddle that was converged on DFT's forces, with a negative curvature along its mode. DFT relaxations from its two sides gave the structures before and after it. Those could stop at 0.05 eV/Å, so either may be a shelf and no true minimum.", "top_above_the_reactants_eV": {"rev-vdW-DF2": 0.98, "r²SCAN+rVV10": 0.95, "optB88-vdW": 0.96, "RPBE": 1.26, "range": "0.31 eV, 30% of their mean size (0.03 eV without RPBE)"}, "reaction_energy_eV": {"rev-vdW-DF2": -0.38, "r²SCAN+rVV10": -0.56, "optB88-vdW": -0.42, "RPBE": -0.01, "range": "0.55 eV, 161% of their mean size (0.18 eV without RPBE)", "signs": "too near zero to tell"}, "rates": {"about": "By transition-state theory, at kT/h over the highest in free energy of the top and the two sides, with no tunnelling, diffusion or count of equivalent paths. Where two fragments meet, a constant is per site, and is to be multiplied by both coverages. The adsorbate's atoms vibrate harmonically on a rigid slab, with imaginary modes and those under 50 cm⁻¹ raised to that, which understates the entropy of what is loosely bound.", "°C": [200, 300, 400], "forward": {"rev-vdW-DF2_zero_point_change_to_the_top_eV": -0.04, "rev-vdW-DF2_prefactor_over_the_top_at_300_°C_per_s": "2.2e+12", "log10_rate_constant_per_s": {"rev-vdW-DF2": [2.2, 4.0, 5.3], "r²SCAN+rVV10": [2.6, 4.3, 5.5], "optB88-vdW": [2.5, 4.2, 5.5], "RPBE": [-0.6, 1.6, 3.2], "range": [3.2, 2.7, 2.3], "range_without_RPBE": [0.4, 0.3, 0.2]}}, "backward": {"rev-vdW-DF2_zero_point_change_to_the_top_eV": -0.01, "rev-vdW-DF2_prefactor_over_the_top_at_300_°C_per_s": "8.0e+12", "log10_rate_constant_per_s": {"rev-vdW-DF2": [-1.6, 0.9, 2.7], "r²SCAN+rVV10": [-3.2, -0.3, 1.7], "optB88-vdW": [-1.8, 0.8, 2.6], "RPBE": [-0.6, 1.8, 3.5], "range": [2.6, 2.1, 1.8], "range_without_RPBE": [1.6, 1.2, 1.0]}}}, "in_rev-vdW-DF2": {"apart": {"HCO*": "C to 1 Ru; O to 1 Ru", "CH*": "C to 2 Ru and 1 Si", "O*": "O to 2 Ru and 1 Si"}, "along_the_path": {"before": {"eV_against_the_top_on_the_structures_mesh": -0.47, "parting_C1–O3_Å": 1.37, "bonded": "C to 1 Ru and 1 Si; O to 1 Ru and 1 Si"}, "top": {"eV_against_the_top_on_the_structures_mesh": 0.0, "parting_C1–O3_Å": 1.79, "bonded": "C to 2 Ru and 1 Si; O to 1 Ru and 1 Si"}, "after": {"eV_against_the_top_on_the_structures_mesh": -1.5, "parting_C1–O3_Å": 2.92, "bonded": "C to 2 Ru and 1 Si; O to 2 Ru and 1 Si"}}, "at_the_top": {"bonds_to_the_slab_Å": {"C1–Si(s)": [1.83], "C1–Ru(s)": [2.06, 2.41], "O3–Si(s)": [1.74], "O3–Ru(s)": [2.14]}, "own_bonds_Å": {"C1–H2": 1.09}, "bader_charge_e": -1.82, "bader_charges_e": {"C1": -0.8, "H2": 0.1, "O3": -1.12}, "work_function_eV": {"clean": 5.14, "with_it": 5.05}, "d_band_centre_of_the_bonded_atoms_when_clean_eV": -1.33, "largest_move_of_a_slab_atom_Å": 0.32, "wavenumbers_cm-1": "546i 246 363 500 520 632 801 964 3062", "structure_Å": "C1 0.00 0.00 1.09; H2 0.01 -0.37 2.12; O3 0.78 1.57 1.40; Si(s) -1.37 0.49 -0.03; Ru(s) 1.65 0.31 -0.09; Ru(s) -0.12 -2.08 -0.12; Si(s) 0.50 2.75 0.15"}}, "run_times": ["a search for a fragment's poses with the learned potential PET-MAD (67 atoms): 181 s on 16 vCPUs (AMD EPYC).", "a search for a step's saddles with the learned potential PET-MAD (67 atoms): 661 s on 16 vCPUs (AMD EPYC).", "rev-vdW-DF2 search for a saddle and its ends in our DFT code, with the learned potential PET-MAD choosing the steps (67 atoms): 440 s on 16 vCPUs (AMD EPYC).", "rev-vdW-DF2 relaxation of a slab in our DFT code (64 atoms): 22 s on 16 vCPUs (AMD EPYC).", "rev-vdW-DF2 single point on a slab in our DFT code, with a search for lower electronic states, 3 runs (64 to 67 atoms): 13 to 194 s each on 16 vCPUs (AMD EPYC).", "r²SCAN+rVV10 single point on a slab in our DFT code, with a search for lower electronic states, 2 runs (64 to 67 atoms): 57 to 121 s each on 16 vCPUs (AMD EPYC).", "optB88-vdW single point on a slab in our DFT code, with a search for lower electronic states, 2 runs (64 to 67 atoms): 25 to 47 s each on 16 vCPUs (AMD EPYC, Intel Xeon).", "RPBE single point on a slab in our DFT code, with a search for lower electronic states, 2 runs (64 to 67 atoms): 15 to 36 s each on 16 vCPUs (AMD EPYC).", "searches for saddles and their ends with a learned potential, and not DFT (67 atoms): 9 s on one shared H100.", "rev-vdW-DF2 force constants of an adsorbate by finite differences in our DFT code (67 atoms): 214 s on 16 vCPUs (AMD EPYC)."]}